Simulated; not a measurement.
{"formula": "SrSn2Se3", "space_group": "Immm", "property": "electronic permittivity and Born charges", "method": {"name": "HSE06 perturbation theory, with the ions held, on the structure from r²SCAN+rVV10", "program": "dft", "known_error": "In our tests of HSE06 on 19 crystals without moments, the electronic permittivity was typically 2% from the measured one, and at worst 35% too low."}, "notes": ["The indices and the reflectance, at normal incidence, hold well below the gap and above the vibrations, and the polarisability is by Clausius and Mossotti's relation. A single permittivity is a mean over directions, and the single index and the reflectance follow from the mean electronic permittivity. The principal indices are listed lowest first, and the birefringence is their spread.", "Tensors have x along a and y in the plane of a and b, and a Born tensor is that of the atom at its site's listed position, with a row for each direction of the field. An element's sites are numbered in the structure's order.", "The values leave out spin–orbit coupling."], "caution": "Some of these results are doubtful; see the notes after them.", "values": {"electronic_permittivity": 14.2, "refractive_index": 3.77, "principal_refractive_indices": [3.357, 3.543, 4.335], "birefringence": 0.979, "reflectance_below_the_gap": 0.337, "electronic_polarisability_Å3_per_formula_unit": 33.0, "electronic_permittivity_tensor": [[12.6, 0, 0], [0, 18.8, 0], [0, 0, 11.3]], "born_charges_e": [{"site": "Sr", "mean": 2.28, "tensor": [[2.08, 0, 0], [0, 1.8, 0], [0, 0, 2.95]]}, {"site": "Sn", "mean": 4.94, "tensor": [[5.1, 0, 0], [0, 5.66, 0], [0, 0, 4.06]]}, {"site": "Se1", "mean": -3.42, "tensor": [[-4.79, 0, 0], [0, -1.46, 0], [0, 0, -4.02]]}, {"site": "Se2", "mean": -4.37, "tensor": [[-3.75, 0, 0], [0, -5.83, 0], [0, 0, -3.52]]}]}, "structure": {"cell": {"a": 4.309, "b": 6.078, "c": 12.957}, "sites": [["Sr", "2a", 0, 0, 0], ["Sn", "4i", 0, 0, 0.3343], ["Se", "2d", 0.5, 0, 0.5], ["Se", "4j", 0.5, 0, 0.1714]], "relaxed_in": "r²SCAN+rVV10", "starting_structure": "a calculated one from the Alexandria database"}, "ground_state": {"method": "r²SCAN+rVV10", "program": "dft", "energy_above_hull_meV_per_atom": 56, "magnetic_order": "none"}, "notes_on_the_results": {"notes": ["Those differ slightly, which adds to the error of any difference between the runs, and can by itself fail a check.", "The field's first k-mesh was too coarse, so HSE06's response is from a finer one.", "Where the gap without exact exchange is narrow or closed, as it is here, HSE06's electronic permittivity can be far off.", "The structure's stability wasn't tested in HSE06. In r²SCAN+rVV10 a vibration at Γ is imaginary, at 52i cm⁻¹.", "The remaining notes are on the crystal's structure and ground state.", "At its size, the gap in r²SCAN+rVV10 is typically 20 to 40% too narrow, by our tests, and can be under half the real one."]}, "run_times": {"this_property": ["HSE06 single point (6 atoms, 48 k-points): 9 s on 16 vCPUs (AMD EPYC).", "HSE06 DFPT permittivity and Born charges with their ground state (6 atoms, 48 k-points): 14 min on 16 vCPUs (AMD EPYC).", "r²SCAN DFPT permittivity and Born charges with their ground state (6 atoms, 48 k-points): 83 s on 4 vCPUs (AMD EPYC).", "r²SCAN DFPT permittivity and Born charges with their ground state (6 atoms, 135 k-points, 540-point k-mesh for the density and further k-points of its own for the field's response): 66 s on 16 vCPUs (AMD EPYC).", "HSE06 DFPT permittivity and Born charges with their ground state (6 atoms, 243 k-points, further k-points of its own for the field's response): 4.3 min on 32 vCPUs (AMD EPYC).", "Together these used 6.5 vCPU-hours."]}}